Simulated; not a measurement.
{"formula": "Sc8Au2C3N3", "space_group": "P-3m1", "property": "Bader charges", "method": {"name": "r²SCAN, with Bader's analysis of the density", "program": "our DFT code", "known_error": "In our tests on over 100 crystals, our DFT code's and VASP's mean charges of an element differed by 0.01 e in the median, and by about 0.3 e at most, in perchlorates, where our DFT code's match a calculation with all the electrons."}, "notes": ["Sites are numbered by element in the order of the structure's list, and are given only where an element's atoms differ by 0.05 e or more.", "A Bader charge is not an oxidation state: in a salt it's usually smaller, and in an alloy it also counts how the atoms share the space.", "Our own script averages the atoms' charges, and gives any maximum of the density on a bond between two like atoms of a non-metal or metalloid to those atoms.", "Electrons between the atoms, as in an electride, count as an atom's unless the density has a maximum there.", "The values leave out spin–orbit coupling."], "structure": {"cell": {"a": 3.285, "c": 24.284}, "sites": [["Sc", "2c", 0, 0, 0.161], ["Sc", "2c", 0, 0, 0.3466], ["Sc", "2d", "1/3", "2/3", 0.0553], ["Sc", "2d", "1/3", "2/3", 0.449], ["Au", "2d", "1/3", "2/3", 0.2584], ["C", "1a", 0, 0, 0], ["C", "2d", "1/3", "2/3", 0.8825], ["N", "1b", 0, 0, 0.5], ["N", "2d", "1/3", "2/3", 0.6082]], "relaxed_in": "r²SCAN", "starting_structure": "a calculated one from the Open Quantum Materials Database"}, "values": {"mean_charges_e": {"Sc": 1.73, "Au": -1.03, "C": -1.99, "N": -1.94}, "charges_of_unlike_sites_e": {"Sc1": 1.62, "Sc2": 1.74, "Sc3": 1.76, "Sc4": 1.81, "C1": -1.91, "C2": -2.02}, "mean_basin_volumes_Å3": {"Sc": 9.7, "Au": 27.0, "C": 16.8, "N": 14.9}}, "ground_state": {"method": "r²SCAN", "program": "our DFT code", "energy_above_hull_meV_per_atom": 114, "magnetic_order": "none"}, "run_times": {"this_property": ["Our DFT code, r²SCAN single point with Bader charges (16 atoms, 512 k-points): 6 s on 16 vCPUs (AMD EPYC)."]}}